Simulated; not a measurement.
{"formula": "GaTe", "space_group": "C2/m", "property": "relaxed structure and ground state", "method": {"name": "r²SCANh", "program": "dft", "in_general": "The crystal is relaxed with density functional theory in a plane-wave PAW code, using r²SCANh, a hybrid of r²SCAN with a tenth of exact exchange, with spin. DFT starts from a learned potential's guess (PET-MAD or PET-OMat) where that lies near the starting structure, and from the starting structure too where the guess goes far. A few collinear magnetic orders are tried wherever a moment survives, and the relaxation keeps the starting symmetry unless such an order lowers it. All this is at 0 K, for perfectly ordered crystals, without zero-point energy, spin–orbit coupling, a Hubbard U or long-range dispersion forces. Here r²SCAN relaxes each crystal first and searches its magnetic orders. r²SCANh then relaxes it again on a coarser k-mesh, and its energy is corrected to the usual mesh by the change that r²SCAN shows between the two. That leaves an error of about 2 meV per atom in an insulator, and up to 20 in a metal. Where both functionals give a crystal no moments and a gap of over 0.15 eV, and r²SCAN shows that the coarser mesh displaces its structure, that is corrected in the same way.", "caveats": ["Spin–orbit coupling, which is left out, may narrow this gap. In our tests on 257 tellurides, pooled over methods from PBE and r²SCAN to hybrids and G₀W₀, it took 0.2 eV off the gap in the median, and up to 0.6."]}, "structure": {"cell": {"a": 18.26, "b": 4.09, "c": 10.82, "beta": 107.77}, "sites": [["Ga", "4i", 0.0623, 0, 0.0833], ["Ga", "4i", 0.2631, 0, 0.6957], ["Ga", "4i", 0.3608, 0, 0.5861], ["Te", "4i", 0.0443, 0, 0.3209], ["Te", "4i", 0.3342, 0, 0.3315], ["Te", "4i", 0.3489, 0, 0.9433]], "relaxed_in": "r²SCANh", "starting_structure": "a measured one from the Crystallography Open Database", "before_relaxation": {"space_group": "C2/m", "cell": {"a": 17.404, "b": 4.077, "c": 10.458, "beta": 104.44}, "sites": [["Ga", "4i", 0.0632, 0, 0.0827], ["Ga", "4i", 0.2589, 0, 0.6994], ["Ga", "4i", 0.3626, 0, 0.5809], ["Te", "4i", 0.0403, 0, 0.3274], ["Te", "4i", 0.3417, 0, 0.3223], ["Te", "4i", 0.3434, 0, 0.9487]]}}, "values": {"volume_Å3_per_atom": 32.06, "density_g_per_cm3": 5.11, "formation_energy_eV_per_atom": -0.477, "band_gap_eV": 1.99, "least_direct_gap_eV": 1.99, "magnetic_order": "none"}, "measured": ["Measured at an unlisted temperature: a = 17.404 Å, b = 4.077 Å, c = 10.458 Å and β = 104.44° (Julien-Pouzol et al., Acta Crystallographica B 35, 2848, 1979; COD 2107252). The relaxed volume is 7.1% larger. In the measured cell, the relaxed fractional coordinates put every atom within 0.18 Å of its measured place."], "notes_on_the_results": {"notes": ["Relaxed GaTe: space group C2/m, 12 atoms in the primitive cell, 32.06 Å³ per atom, 5.11 g/cm³", "Neighbours: Ga1 has 1 Ga at 2.44 Å and 3 Te (2 at 2.68 and 1 at 2.69 Å) [GaTe₃, with angles of 100 and 111°]. Ga2 has 1 Ga at 2.43 Å and 3 Te at 2.66 Å [GaTe₃, with angles of 100 and 106°]. Ga3 has 1 Ga at 2.43 Å and 3 Te (1 at 2.65 and 2 at 2.67 Å) [GaTe₃, with angles of 100 and 106°]. Te1 has 3 Ga (2 at 2.67 and 1 at 2.69 Å). Te2 has 3 Ga (1 at 2.65 and 2 at 2.66 Å). Te3 has 3 Ga (1 at 2.66 and 2 at 2.68 Å).", "The strongest bonds, judged by their lengths, form layers, and the shortest contact between those is Te–Te at 4.29 Å.", "DFT ends in this structure both from the starting structure and from a learned potential's guess. Those two relaxations were in r²SCAN, from whose result r²SCANh went on.", "Formation energy: −0.477 eV per atom, from α-Ga (space group Cmce) and trigonal Te (space group P3_121).", "Magnetism: no moments.", "r²SCAN had relaxed the crystal to 32.15 Å³ per atom.", "Band gap (r²SCANh): 1.99 eV, direct, at a point near k = (1, 0, −0.31). The valence bands are as high at the zone-boundary point k = (1, 0, −0.5), to within 0.01 eV. Spin–orbit coupling, which is left out, may narrow this gap. In our tests on 257 tellurides, pooled over methods from PBE and r²SCAN to hybrids and G₀W₀, it took 0.2 eV off the gap in the median, and up to 0.6. On this structure r²SCAN's gap is 1.54 eV, and direct. Here k is in the reciprocal axes of the conventional cell."]}, "run_times": {"this_calculation": ["r²SCAN single point, 6 runs (12 atoms): from 10 s (15 k-points) to 91 s (36 k-points, spin-polarised) on 4 vCPUs (Intel Xeon), summing to 4.5 min.", "r²SCAN relaxation, 3 runs (12 atoms): from 34 s (36 k-points, 7 steps) to 68 s (108 k-points, 4 steps) on 16 vCPUs (Intel Xeon), summing to 2.5 min.", "r²SCAN relaxation, 3 runs (12 atoms): from 58 s (15 k-points, 5 steps) to 1.9 min (25 k-points, 6 steps) on 4 vCPUs (Intel Xeon), summing to 4.8 min.", "r²SCANh relaxation (12 atoms, 15 k-points, 4 steps): 3.6 min on 16 vCPUs (Intel Xeon).", "r²SCANh single point (12 atoms, 15 k-points): 49 s on 16 vCPUs (Intel Xeon).", "r²SCAN single point with band energies, 2 runs (12 atoms, 36 k-points): 11 s (bands at 63 k-points) and 11 s (bands at 44 k-points) on 16 vCPUs.", "r²SCAN single point with band energies, 3 runs (12 atoms, 36 k-points): from 19 s (bands at 11 k-points) to 24 s (bands at 22 k-points) on 4 vCPUs (Intel Xeon), summing to 64 s.", "r²SCANh single point with band energies (12 atoms, 36 k-points, bands at 4 k-points): 7.3 min on 16 vCPUs (Intel Xeon).", "Together these used 4.6 vCPU-hours."]}}